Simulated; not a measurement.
{"material": "amorphous SiO₂/largely crystalline HfO₂ with an oxide layer of V, at 3.6×10¹⁴ cations/cm²", "family": "thinner and thicker dipole layers between amorphous silica and largely crystalline hafnia", "design": {"dopant": "V", "codopant": null, "share": 50, "cations": 4}, "added_cations_1e14_per_cm2": {"V": 3.63}, "method": "Learned potentials made this structure. NEP89 quenched the two films, and PET-MAD relaxed them, and then, with every mass set to 25 u, melted the middle of the stack at 5000 K, held it at 3200 K for 4.5 ps, cooled it to 1400 K in 9 ps and then to 100 K, and relaxed it. r²SCAN at 500 eV (PAW, Γ point, dipole correction) then relaxed it for up to 12 steps, towards 0.12 eV/Å. Atoms tagged 0 stayed where the potentials put them, and those tagged 2 moved as one body. The undoped stacks' and crystalline oxides' values were calculated beforehand in the DFT code, with the same PAW files. A threshold shift is the vacuum step of a blank, which is the same stack with a layer of HfO₂, less this stack's. The blank's layer has as many cations as this one. What HSE06 adds to the blank is taken from a blank with eight. No cell was tested for whether bonds still join the silica to the hafnia.", "check_against_measurements": "At this dose the method failed its check. With La, Al and Y, mean shifts from the blank were 0.165 V off, where predicting no shift gives 0.166, though the three came out in the measured order. From the stack with no layer, which wasn't the check's zero, they were 0.05 V off. The measured values were interpolated or scaled from other doses, and the other elements and quantities are unchecked at this one. No measured shift was compared for V.", "limits": "There is no silicon channel, gate metal or fixed charge, and the layer was put at the interface by hand. The potentials have no explicit long-range electrostatics. PET-MAD's energies favour large dipoles more than r²SCAN's do, so it probably exaggerates differences between layers. The slab's free faces can set its gap. The melt's height is fixed by an assumed volume for each oxide, which the added thickness mostly repeats.", "note": "This is one small glass. Its step scatters from glass to glass by 0.6 to 1.2 V, depending on the layer, so only the mean of many is a prediction. A state's shares are as the DFT code divides it among the atoms, and another division would give other shares.", "zero_of_the_shifts": "The blank only adds HfO₂ to HfO₂, which should shift nothing, yet its vacuum step lies 0.21 ± 0.05 V from that of the stack with no layer, for an unknown cause. So the zero of these shifts is unsure by about that much, and those from the blank were mostly more negative than the measured ones. This layer's mean shift is negative from the blank and positive from the stack with no layer, so the calculation doesn't show which way it moves a threshold.", "threshold_shift_of_all_cells_V": {"mean": -0.183, "standard_error": 0.064, "cells": 127, "mean_from_the_stack_with_no_layer": 0.032}, "r2SCAN": {"vacuum_step_hafnia_less_silica_eV": -0.425, "slab_gap_eV": 1.88, "highest_filled_state_shares": {"Si": 0.0, "O": 0.95, "Hf": 0.05, "V": 0.0}, "lowest_empty_state_shares": {"Si": 0.01, "O": 0.22, "Hf": 0.02, "V": 0.76}, "threshold_shift_V": -1.177, "largest_force_left_eV_per_angstrom": 0.103, "dopants": {"V": {"effective_coordination_number": 3.78, "oxygen_bond_angstrom": 1.716, "share_of_its_oxygens_on_Si": 0.4, "share_of_its_oxygens_on_Hf": 0.33}}, "Si_O_Si_bridges": 45, "oxygens_on_one_Si": 6, "O_O_bonds": 0}, "structure_from_the_learned_potentials": {"cell_angstrom": [10.5, 10.5, 28.0], "elements": "Si Si O O Si O O Si O Si Si Si O O O O Si Si O O O O Si O O O O O Si O Si O O O O O Si O Si O Si O O O O O O O O O Si O Si Si Si Si O Si O O O O O Si Si O O O O O O Si O O O O O O Hf O O O O O Hf O O Hf O Hf O O Hf O O O Hf Hf O Hf Hf O O Hf O O O O Hf Hf O Hf Hf Hf O O O O Hf O O O O O O O Hf O Hf Hf O O Hf O O O O Hf Hf Hf O Hf O O O V O O O O O O O O V V V O", "tags": "10011110111001011101001010100101101010011100011111101000111000010011101011221221211222222111112112122221121222212121111222111111212221212121112211111111111111", "positions_angstrom": [[5.588, 3.294, 11.764], [10.06, 7.42, 6.201], [2.42, 7.739, 7.339], [3.785, 7.693, 9.456], [9.222, 0.965, 11.511], [0.44, 3.49, 9.226], [6.011, 6.148, 9.63], [6.4, 3.985, 6.747], [5.876, 10.434, 10.717], [2.722, 2.051, 11.585], [7.045, 1.267, 13.61], [7.18, 6.887, 5.895], [9.618, 8.591, 7.253], [4.329, 2.279, 11.48], [2.889, 2.609, 8.263], [0.887, 9.299, 9.58], [0.446, 3.571, 10.837], [7.053, 4.859, 9.469], [6.654, 5.325, 5.805], [10.46, 4.977, 11.456], [2.307, 5.9, 5.544], [6.117, 7.909, 5.164], [4.443, 6.312, 10.065], [0.992, 3.598, 6.737], [4.025, 4.729, 9.815], [8.722, 7.001, 5.335], [9.883, 7.529, 10.851], [6.251, 1.048, 8.311], [8.091, 9.01, 7.617], [5.075, 4.661, 12.433], [3.432, 8.661, 8.19], [2.204, 0.934, 10.49], [1.624, 3.659, 15.207], [0.709, 1.144, 8.185], [6.471, 3.642, 10.418], [4.889, 4.062, 7.317], [9.292, 6.071, 11.223], [2.571, 5.163, 8.018], [4.986, 8.916, 5.789], [1.634, 8.282, 11.92], [1.62, 0.175, 9.16], [10.12, 10.111, 11.577], [0.806, 8.001, 5.297], [0.138, 6.085, 6.962], [6.625, 2.439, 6.166], [5.883, 0.151, 13.408], [8.189, 1.145, 10.265], [8.007, 8.163, 14.532], [10.135, 2.303, 11.462], [8.44, 5.458, 10.006], [3.141, 7.912, 12.363], [2.778, 10.134, 8.182], [0.369, 8.79, 11.025], [1.266, 2.675, 8.072], [3.678, 4.028, 8.383], [6.469, 0.862, 6.686], [3.952, 6.676, 11.595], [5.57, 9.705, 12.135], [6.554, 2.613, 12.865], [7.447, 4.266, 7.946], [7.717, 10.283, 6.63], [4.834, 8.659, 7.395], [3.55, 8.438, 5.102], [6.979, 0.304, 9.589], [1.484, 5.181, 6.792], [7.299, 7.582, 7.38], [1.999, 3.461, 11.259], [7.735, 9.445, 9.117], [8.381, 0.787, 12.86], [5.354, 0.035, 5.762], [2.171, 1.726, 13.083], [2.321, 7.546, 5.724], [2.674, 9.418, 17.264], [5.133, 0.784, 18.984], [3.712, 4.294, 22.847], [6.158, 7.789, 22.894], [10.388, 0.914, 18.734], [6.478, 6.037, 21.082], [7.594, 0.789, 21.362], [2.622, 4.333, 19.172], [3.757, 6.034, 20.886], [1.196, 1.034, 15.497], [2.618, 7.758, 19.236], [9.011, 9.536, 20.885], [7.595, 4.288, 21.368], [8.965, 7.789, 22.843], [3.711, 0.79, 22.837], [2.346, 7.786, 21.364], [6.153, 0.784, 22.887], [1.372, 4.366, 17.432], [5.425, 9.515, 17.179], [7.865, 6.116, 17.338], [9.252, 9.55, 18.73], [0.184, 9.412, 17.229], [8.959, 0.791, 22.838], [7.804, 4.183, 15.502], [1.328, 7.737, 17.655], [10.259, 6.037, 22.471], [10.387, 7.768, 19.087], [2.346, 4.288, 21.368], [5.011, 9.535, 22.466], [6.476, 2.539, 21.08], [1.231, 9.538, 21.084], [6.55, 4.367, 17.524], [2.375, 2.487, 17.451], [6.157, 4.284, 22.898], [2.619, 6.047, 17.248], [9.005, 2.542, 20.886], [5.008, 6.035, 22.474], [2.343, 0.789, 21.366], [3.756, 2.545, 20.887], [9.279, 6.039, 18.743], [7.598, 7.786, 21.368], [3.972, 2.546, 18.73], [1.227, 6.036, 21.077], [10.463, 4.276, 18.99], [5.42, 6.061, 17.202], [7.866, 7.829, 19.236], [9.27, 2.61, 18.805], [8.963, 4.294, 22.844], [3.759, 9.534, 20.881], [1.226, 2.537, 21.076], [2.637, 0.681, 19.219], [5.164, 7.774, 19.042], [7.854, 4.28, 19.167], [0.152, 6.087, 17.181], [1.474, 0.558, 17.492], [7.874, 9.539, 17.294], [10.258, 9.536, 22.473], [4.003, 6.021, 18.74], [0.908, 7.785, 22.894], [0.902, 0.789, 22.895], [5.008, 2.537, 22.473], [10.098, 3.108, 16.826], [0.906, 4.285, 22.894], [7.848, 0.782, 19.219], [3.715, 7.788, 22.836], [4.048, 9.51, 18.76], [10.257, 2.538, 22.471], [6.614, 7.798, 17.622], [5.135, 4.291, 18.998], [6.557, 0.742, 17.545], [6.482, 9.536, 21.074], [9.005, 6.039, 20.885], [5.401, 2.558, 17.197], [7.277, 7.314, 13.42], [4.024, 4.816, 14.851], [4.015, 9.271, 12.205], [6.502, 8.371, 12.232], [8.389, 6.222, 12.564], [7.876, 2.426, 17.343], [3.234, 7.178, 13.81], [9.838, 2.643, 14.287], [7.426, 1.461, 15.177], [4.452, 5.773, 13.695], [1.109, 2.307, 14.431], [8.707, 2.842, 15.669], [5.966, 6.505, 14.273]]}, "structure_after_r2SCAN": {"cell_angstrom": [10.5, 10.5, 28.0], "elements": "Si Si O O Si O O Si O Si Si Si O O O O Si Si O O O O Si O O O O O Si O Si O O O O O Si O Si O Si O O O O O O O O O Si O Si Si Si Si O Si O O O O O Si Si O O O O O O Si O O O O O O Hf O O O O O Hf O O Hf O Hf O O Hf O O O Hf Hf O Hf Hf O O Hf O O O O Hf Hf O Hf Hf Hf O O O O Hf O O O O O O O Hf O Hf Hf O O Hf O O O O Hf Hf Hf O Hf O O O V O O O O O O O O V V V O", "tags": "10011110111001011101001010100101101010011100011111101000111000010011101011221221211222222111112112122221121222212121111222111111212221212121112211111111111111", "positions_angstrom": [[5.64, 3.286, 11.798], [10.06, 7.42, 6.201], [2.42, 7.739, 7.339], [3.798, 7.685, 9.44], [9.26, 0.929, 11.481], [0.479, 3.491, 9.243], [6.041, 6.144, 9.613], [6.4, 3.985, 6.747], [5.908, 10.449, 10.734], [2.8, 2.021, 11.566], [7.103, 1.233, 13.624], [7.18, 6.887, 5.895], [9.618, 8.591, 7.253], [4.397, 2.281, 11.427], [2.889, 2.609, 8.263], [0.922, 9.285, 9.58], [0.489, 3.535, 10.857], [7.09, 4.865, 9.475], [6.654, 5.325, 5.805], [10.483, 4.936, 11.465], [2.307, 5.9, 5.544], [6.117, 7.909, 5.164], [4.475, 6.314, 10.047], [0.992, 3.598, 6.737], [4.044, 4.734, 9.803], [8.722, 7.001, 5.335], [9.96, 7.494, 10.852], [6.251, 1.048, 8.311], [8.091, 9.01, 7.617], [5.074, 4.623, 12.49], [3.432, 8.661, 8.19], [2.253, 0.928, 10.463], [1.862, 3.491, 15.225], [0.709, 1.144, 8.185], [6.532, 3.674, 10.467], [4.889, 4.062, 7.317], [9.341, 6.044, 11.199], [2.571, 5.163, 8.018], [4.986, 8.916, 5.789], [1.702, 8.26, 11.918], [1.628, 0.175, 9.158], [10.168, 10.08, 11.573], [0.806, 8.001, 5.297], [0.138, 6.085, 6.962], [6.625, 2.439, 6.166], [5.919, 0.135, 13.433], [8.245, 1.124, 10.213], [8.163, 8.178, 14.451], [10.177, 2.258, 11.441], [8.494, 5.472, 9.958], [3.207, 7.879, 12.369], [2.778, 10.134, 8.182], [0.431, 8.764, 11.031], [1.266, 2.675, 8.072], [3.678, 4.028, 8.383], [6.469, 0.862, 6.686], [4.019, 6.674, 11.577], [5.627, 9.7, 12.151], [6.596, 2.594, 12.902], [7.447, 4.266, 7.946], [7.717, 10.283, 6.63], [4.834, 8.659, 7.395], [3.55, 8.438, 5.102], [6.995, 0.304, 9.588], [1.484, 5.181, 6.792], [7.299, 7.582, 7.38], [2.038, 3.422, 11.294], [7.717, 9.428, 9.112], [8.374, 0.731, 12.786], [5.354, 0.035, 5.762], [2.325, 1.606, 13.057], [2.321, 7.546, 5.724], [2.978, 9.223, 17.265], [5.441, 0.585, 18.995], [4.039, 4.088, 22.854], [6.484, 7.583, 22.902], [10.696, 0.724, 18.723], [6.804, 5.831, 21.09], [7.921, 0.583, 21.37], [2.94, 4.124, 19.172], [4.083, 5.828, 20.894], [1.501, 0.822, 15.502], [2.934, 7.561, 19.237], [9.338, 9.33, 20.893], [7.922, 4.082, 21.376], [9.292, 7.583, 22.851], [4.038, 0.584, 22.845], [2.673, 7.58, 21.372], [6.479, 0.578, 22.895], [1.673, 4.173, 17.441], [5.721, 9.315, 17.189], [8.16, 5.912, 17.356], [9.556, 9.354, 18.731], [0.481, 9.216, 17.236], [9.286, 0.585, 22.846], [8.109, 4.02, 15.488], [1.622, 7.54, 17.666], [10.586, 5.831, 22.479], [10.701, 7.569, 19.095], [2.673, 4.082, 21.376], [5.338, 9.329, 22.473], [6.803, 2.333, 21.088], [1.558, 9.332, 21.092], [6.834, 4.169, 17.568], [2.678, 2.288, 17.444], [6.483, 4.078, 22.905], [2.914, 5.843, 17.266], [9.332, 2.336, 20.894], [5.335, 5.829, 22.481], [2.669, 0.583, 21.374], [4.082, 2.339, 20.895], [9.59, 5.837, 18.75], [7.924, 7.58, 21.375], [4.268, 2.348, 18.741], [1.554, 5.83, 21.084], [10.778, 4.065, 18.994], [5.71, 5.852, 17.212], [8.187, 7.631, 19.236], [9.576, 2.41, 18.812], [9.29, 4.088, 22.851], [4.086, 9.328, 20.889], [1.552, 2.331, 21.084], [2.951, 0.487, 19.217], [5.476, 7.574, 19.053], [8.171, 4.067, 19.175], [0.444, 5.889, 17.189], [1.78, 0.358, 17.497], [8.179, 9.338, 17.295], [10.585, 9.33, 22.481], [4.304, 5.825, 18.752], [1.234, 7.579, 22.901], [1.229, 0.583, 22.903], [5.335, 2.331, 22.48], [10.356, 2.931, 16.815], [1.233, 4.079, 22.902], [8.162, 0.578, 19.219], [4.042, 7.582, 22.844], [4.35, 9.307, 18.765], [10.584, 2.332, 22.478], [6.915, 7.597, 17.644], [5.449, 4.097, 19.03], [6.847, 0.537, 17.564], [6.809, 9.33, 21.082], [9.332, 5.833, 20.893], [5.69, 2.372, 17.216], [7.364, 7.324, 13.392], [4.175, 4.826, 14.957], [4.081, 9.237, 12.23], [6.586, 8.382, 12.21], [8.404, 6.193, 12.515], [8.165, 2.218, 17.342], [3.291, 7.126, 13.814], [10.082, 2.381, 14.29], [7.59, 1.358, 15.159], [4.532, 5.759, 13.759], [1.339, 2.123, 14.476], [8.958, 2.659, 15.685], [6.06, 6.535, 14.263]]}, "run_times": ["melt and quench of 2 cells with the learned potential PET-MAD, 64 runs (158 atoms): 4,164 to 5,514 s each on 4 vCPUs (AMD EPYC).", "r²SCAN relaxation, 128 runs (158 atoms): 107 to 878 s each on 16 vCPUs (AMD EPYC, Intel Xeon).", "HSE06 single point, 4 runs (158 atoms): 490 to 1,251 s each on 16 vCPUs (AMD EPYC, Intel Xeon)."]}